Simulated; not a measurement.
{"formula": "CuP4O11", "space_group": "P-1", "property": "electric field gradients and quadrupole couplings", "method": {"name": "r²SCAN+U (U = 3 eV on Cu)", "program": "dft", "known_error": "In our tests on 74 crystals, none a known magnet or with a U, 83 quadrupole couplings lay typically 10% from the measured ones, but small ones can be far off, and in four salts with nearly degenerate d orbitals Fe's Mössbauer splittings were mostly 1.6 to 3 times too large."}, "notes": ["The gradients are for atoms at rest. Vzz is the tensor's principal value of largest size. A coupling is the size of eQVzz/h, for the isotope's tabulated quadrupole moment Q (Stone, IAEA, INDC(NDS)-0833, 2021). A site's number counts its element's sites in the structure's order.", "The gradients are those of the magnetic state, whose order, uneven filling of the orbitals or slight distortion can give a site a gradient or an asymmetry that the structure's symmetry forbids. Where it makes a site's atoms differ, the largest is given. An NQR line leaves out the hyperfine field of that order, which would split it.", "The remaining notes are on the crystal's structure and ground state.", "In our tests on ten oxides and oxychlorides of divalent Cu, the gap in r²SCAN with a U missed measured ones by 0.4 eV on average, and was from 1.0 too narrow to 0.4 too wide.", "r²SCAN+U can choose the wrong magnetic order, or give one to a crystal that really has none."], "caution": "The crystal's structure or ground state is in some doubt; see the notes after the results.", "values": {"sites": {"Cu1": {"Vzz_1e21_V_per_m2": -24.2, "asymmetry": 0.01, "Vzz_axis": "at 84° to its shortest bond (to O)", "isotope": "63Cu", "quadrupole_coupling_size_MHz": 129, "highest_NQR_line_MHz": 64.4}, "Cu2": {"Vzz_1e21_V_per_m2": -24.0, "asymmetry": 0.02, "Vzz_axis": "at 86° to its shortest bond (to O)", "isotope": "63Cu", "quadrupole_coupling_size_MHz": 128, "highest_NQR_line_MHz": 63.8}, "P1": {"Vzz_1e21_V_per_m2": -6.86, "asymmetry": 0.27}, "P2": {"Vzz_1e21_V_per_m2": -9.09, "asymmetry": 0.45}, "P3": {"Vzz_1e21_V_per_m2": -8.83, "asymmetry": 0.49}, "P4": {"Vzz_1e21_V_per_m2": -6.84, "asymmetry": 0.33}, "P5": {"Vzz_1e21_V_per_m2": -7.11, "asymmetry": 0.2}, "P6": {"Vzz_1e21_V_per_m2": -8.63, "asymmetry": 0.46}, "P7": {"Vzz_1e21_V_per_m2": -7.17, "asymmetry": 0.32}, "P8": {"Vzz_1e21_V_per_m2": -8.46, "asymmetry": 0.53}, "O1": {"Vzz_1e21_V_per_m2": 8.23, "asymmetry": 0.13, "isotope": "17O", "quadrupole_coupling_size_MHz": 5.09, "highest_NQR_line_MHz": 1.52}, "O2": {"Vzz_1e21_V_per_m2": 9.91, "asymmetry": 0.15, "isotope": "17O", "quadrupole_coupling_size_MHz": 6.14, "highest_NQR_line_MHz": 1.83}, "O3": {"Vzz_1e21_V_per_m2": 14.2, "asymmetry": 0.34, "isotope": "17O", "quadrupole_coupling_size_MHz": 8.8, "highest_NQR_line_MHz": 2.58}, "O4": {"Vzz_1e21_V_per_m2": 9.44, "asymmetry": 0.3, "isotope": "17O", "quadrupole_coupling_size_MHz": 5.85, "highest_NQR_line_MHz": 1.72}, "O5": {"Vzz_1e21_V_per_m2": 13.7, "asymmetry": 0.41, "isotope": "17O", "quadrupole_coupling_size_MHz": 8.49, "highest_NQR_line_MHz": 2.47}, "O6": {"Vzz_1e21_V_per_m2": 14.4, "asymmetry": 0.36, "isotope": "17O", "quadrupole_coupling_size_MHz": 8.89, "highest_NQR_line_MHz": 2.6}, "O7": {"Vzz_1e21_V_per_m2": 8.08, "asymmetry": 0.04, "isotope": "17O", "quadrupole_coupling_size_MHz": 5.0, "highest_NQR_line_MHz": 1.5}, "O8": {"Vzz_1e21_V_per_m2": 9.82, "asymmetry": 0.2, "isotope": "17O", "quadrupole_coupling_size_MHz": 6.08, "highest_NQR_line_MHz": 1.81}, "O9": {"Vzz_1e21_V_per_m2": 9.89, "asymmetry": 0.11, "isotope": "17O", "quadrupole_coupling_size_MHz": 6.12, "highest_NQR_line_MHz": 1.83}, "O10": {"Vzz_1e21_V_per_m2": 14.9, "asymmetry": 0.27, "isotope": "17O", "quadrupole_coupling_size_MHz": 9.21, "highest_NQR_line_MHz": 2.72}, "O11": {"Vzz_1e21_V_per_m2": 14.0, "asymmetry": 0.36, "isotope": "17O", "quadrupole_coupling_size_MHz": 8.66, "highest_NQR_line_MHz": 2.54}, "O12": {"Vzz_1e21_V_per_m2": 7.76, "asymmetry": 0.22, "isotope": "17O", "quadrupole_coupling_size_MHz": 4.8, "highest_NQR_line_MHz": 1.43}, "O13": {"Vzz_1e21_V_per_m2": 14.4, "asymmetry": 0.29, "isotope": "17O", "quadrupole_coupling_size_MHz": 8.91, "highest_NQR_line_MHz": 2.63}, "O14": {"Vzz_1e21_V_per_m2": 9.43, "asymmetry": 0.16, "isotope": "17O", "quadrupole_coupling_size_MHz": 5.84, "highest_NQR_line_MHz": 1.74}, "O15": {"Vzz_1e21_V_per_m2": 10.2, "asymmetry": 0.01, "isotope": "17O", "quadrupole_coupling_size_MHz": 6.33, "highest_NQR_line_MHz": 1.9}, "O16": {"Vzz_1e21_V_per_m2": 14.5, "asymmetry": 0.29, "isotope": "17O", "quadrupole_coupling_size_MHz": 8.96, "highest_NQR_line_MHz": 2.65}, "O17": {"Vzz_1e21_V_per_m2": 9.66, "asymmetry": 0.18, "isotope": "17O", "quadrupole_coupling_size_MHz": 5.98, "highest_NQR_line_MHz": 1.78}, "O18": {"Vzz_1e21_V_per_m2": 9.94, "asymmetry": 0.18, "isotope": "17O", "quadrupole_coupling_size_MHz": 6.15, "highest_NQR_line_MHz": 1.83}, "O19": {"Vzz_1e21_V_per_m2": 14.3, "asymmetry": 0.3, "isotope": "17O", "quadrupole_coupling_size_MHz": 8.87, "highest_NQR_line_MHz": 2.61}, "O20": {"Vzz_1e21_V_per_m2": 7.37, "asymmetry": 0.4, "isotope": "17O", "quadrupole_coupling_size_MHz": 4.56, "highest_NQR_line_MHz": 1.33}, "O21": {"Vzz_1e21_V_per_m2": 14.9, "asymmetry": 0.32, "isotope": "17O", "quadrupole_coupling_size_MHz": 9.21, "highest_NQR_line_MHz": 2.71}, "O22": {"Vzz_1e21_V_per_m2": 14.7, "asymmetry": 0.22, "isotope": "17O", "quadrupole_coupling_size_MHz": 9.12, "highest_NQR_line_MHz": 2.71}}}, "structure": {"cell": {"a": 9.206, "b": 9.27, "c": 10.541, "alpha": 69.7, "beta": 70.75, "gamma": 89.73}, "sites": [["Cu", "2i", 0.2273, 0.2734, 0.4987], ["Cu", "2i", 0.2556, 0.7749, 0.984], ["P", "2i", 0.0935, 0.2361, 0.0948], ["P", "2i", 0.0939, 0.4521, 0.2501], ["P", "2i", 0.0945, 0.9013, 0.2381], ["P", "2i", 0.2375, 0.5829, 0.6138], ["P", "2i", 0.2567, 0.9183, 0.4383], ["P", "2i", 0.4107, 0.0964, 0.7138], ["P", "2i", 0.4212, 0.2377, 0.9291], ["P", "2i", 0.4491, 0.5819, 0.7772], ["O", "2i", 0.0391, 0.7287, 0.9505], ["O", "2i", 0.0562, 0.1978, 0.6874], ["O", "2i", 0.0748, 0.0796, 0.2235], ["O", "2i", 0.0792, 0.35, 0.3988], ["O", "2i", 0.0818, 0.5267, 0.7489], ["O", "2i", 0.1535, 0.3577, 0.1433], ["O", "2i", 0.1771, 0.0357, 0.4861], ["O", "2i", 0.1912, 0.6038, 0.176], ["O", "2i", 0.1941, 0.9107, 0.0921], ["O", "2i", 0.196, 0.8576, 0.3419], ["O", "2i", 0.2396, 0.2368, 0.9623], ["O", "2i", 0.2515, 0.5278, 0.4973], ["O", "2i", 0.2513, 0.766, 0.5703], ["O", "2i", 0.2921, 0.9621, 0.8091], ["O", "2i", 0.333, 0.6336, 0.8818], ["O", "2i", 0.3657, 0.5337, 0.6817], ["O", "2i", 0.3806, 0.2222, 0.596], ["O", "2i", 0.4002, 0.3227, 0.3147], ["O", "2i", 0.4339, 0.9715, 0.3539], ["O", "2i", 0.4696, 0.1558, 0.0508], ["O", "2i", 0.4737, 0.1789, 0.8012], ["O", "2i", 0.4866, 0.4133, 0.8609]], "relaxed_in": "r²SCAN+U (U = 3 eV on Cu)", "starting_structure": "a measured one from the Crystallography Open Database"}, "ground_state": {"method": "r²SCAN+U", "program": "dft", "energy_above_hull_meV_per_atom": 0, "magnetic_order": "ferromagnetic", "kind_of_order_is_decided_in_this_method": false}, "notes_on_the_results": {"notes": ["By Löwdin's projections, Cu1's d orbitals hold 9.16 electrons, and dxy + dx²−y² − (dxz + dyz)/2 − dz² is −0.78, with z along the axis of Vzz; Cu2's d orbitals hold 9.16 electrons, and dxy + dx²−y² − (dxz + dyz)/2 − dz² is −0.77, with z along the axis of Vzz. These counts move charge from anions to cations, so they compare only between sites with like neighbours, and to about 0.03 electron. A positive imbalance makes Vzz more positive, but uneven p orbitals, which aren't counted, often outweigh it.", "The remaining notes are on the crystal's structure and ground state.", "The magnetic order is undecided, since the lowest states are too close to rank with confidence.", "The electrons with a U may settle in several states, and this is the lowest that a search found in this cell."]}, "run_times": {"this_property": ["r²SCAN+U single point with electric field gradients (64 atoms, 4×4×4 k-mesh, spin-polarised): 4.6 min on 16 vCPUs (AMD EPYC).", "r²SCAN+U single point (64 atoms, 4×4×4 k-mesh, spin-polarised): 5.0 min on 16 vCPUs (AMD EPYC).", "Together these used 2.6 vCPU-hours."]}}